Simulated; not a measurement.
{"formula": "La6PtSe3S2", "space_group": "C2/m", "property": "Bader charges", "method": {"name": "r²SCAN+rVV10, with Bader's analysis of the density", "program": "our DFT code", "known_error": "In our tests on over 100 crystals, our DFT code's and VASP's mean charges of an element differed by 0.01 e in the median, and by about 0.3 e at most, in perchlorates, where our DFT code's match a calculation with all the electrons."}, "notes": ["Sites are numbered by element in the order of the structure's list, and are given only where an element's atoms differ by 0.05 e or more.", "A Bader charge is not an oxidation state: in a salt it's usually smaller, and in an alloy it also counts how the atoms share the space.", "Our own script averages the atoms' charges, and gives any maximum of the density on a bond between two like atoms of a non-metal or metalloid to those atoms.", "Electrons between the atoms, as in an electride, count as an atom's unless the density has a maximum there.", "The values leave out spin–orbit coupling."], "structure": {"cell": {"a": 18.765, "b": 4.194, "c": 8.546, "beta": 103.82}, "sites": [["La", "4i", 0.1683, 0, 0.0927], ["La", "4i", 0.1694, 0, 0.5748], ["La", "4i", 0.4966, 0, 0.7631], ["Pt", "2a", 0, 0, 0], ["Se", "2c", 0, 0, 0.5], ["Se", "4i", 0.3343, 0, 0.1688], ["S", "4i", 0.3318, 0, 0.6657]], "relaxed_in": "r²SCAN+rVV10", "starting_structure": "a calculated one from the Alexandria database"}, "values": {"mean_charges_e": {"La": 1.58, "Pt": -1.97, "Se": -1.45, "S": -1.57}, "charges_of_unlike_sites_e": {"Se1": -1.42, "Se2": -1.47}, "mean_basin_volumes_Å3": {"La": 22.8, "Pt": 34.6, "Se": 32.6, "S": 28.5}}, "ground_state": {"method": "r²SCAN+rVV10", "program": "our DFT code", "energy_above_hull_meV_per_atom": 19, "magnetic_order": "none"}, "run_times": {"this_property": ["Our DFT code, r²SCAN+rVV10 single point with Bader charges (12 atoms, 288 k-points): 24 s on 16 vCPUs (AMD EPYC)."]}}